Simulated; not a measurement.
{"formula": "Zn2V2O7", "space_group": "C2/c", "property": "point defect", "of": {"defect": "N on O's site", "site": ["O", "8f", 0.2156, 0.2703, 0.3618]}, "method": {"name": "HSE06 supercell at one k-point, with the atoms held where r²SCAN left them after a search in PBEsol, and corrected for its size", "program": "VASP 6.6.1, with our DFT code for the band gap and the permittivities, and pydefect 0.10.1 for the correction", "known_error": "Only two deep acceptors' levels were checked, which were 0.06 and 0.13 eV deeper than measured."}, "notes": ["Each charge's spin was chosen in PBEsol, at a k-point that splits degenerate levels, so a higher one may be the true one. Only the nearest neighbours are listed, so longer bonds may be left out.", "In such a compound of V, HSE06's gap may be too wide as well as too narrow, and the levels' depths err with it.", "The remaining notes are on the crystal's structure and ground state.", "In our tests on thirteen oxides of pentavalent V, the gap in r²SCAN was from 13% narrower than the measured one to 30% wider, and more often wider."], "caution": "Some of these results are doubtful; see the notes after them.", "structure": {"cell": {"a": 7.47, "b": 8.262, "c": 10.1, "beta": 111.62}, "sites": [["Zn", "8f", 0.1773, 0.0744, 0.4791], ["V", "8f", 0.2436, 0.255, 0.7936], ["O", "4e", 0, 0.6879, 0.25], ["O", "8f", 0.1108, 0.096, 0.105], ["O", "8f", 0.2156, 0.2703, 0.3618], ["O", "8f", 0.2169, 0.4163, 0.1143]], "relaxed_in": "r²SCAN", "starting_structure": "a calculated one from the Materials Project"}, "values": {"host_band_gap_eV": 4.04, "stable_charges": [1, 0, -1], "transition_levels": [{"charges": "+1/0", "above_valence_band_eV": 0.84, "below_conduction_band_eV": 3.19}, {"charges": "0/-1", "above_valence_band_eV": 1.87, "below_conduction_band_eV": 2.16}]}, "ground_state": {"method": "r²SCAN", "program": "our DFT code", "energy_above_hull_meV_per_atom": 0, "magnetic_order": "none"}, "notes_on_the_results": {"notes": ["Charges from +1 to −1 were calculated, in a supercell of 88 atoms whose images lie 10.1 Å apart. There, at one mean-value k-point, away from Γ, VASP relaxed nine defect structures with PBEsol, and then, with r²SCAN, the best at each charge that the defect held. A relaxation stops, often at its first step in the second functional, once it is predicted to gain under 4 meV more in the first or 8 meV in the second, and that gain is counted. One that runs out of steps may have up to 50 meV left. The size correction (after Kumagai and Oba) uses a static permittivity of 8.7 to 10.6 by axis. Of three sites it is on the one that is lowest at a charge of −1, by 0.07 and 0.21 eV in PBEsol. Its other charges were started only there, and on another site its levels may differ. Of the four sites that O has, only three were calculated.", "VASP then ran HSE06 on four of the defect's structures and on the perfect cell, with the atoms held. Those are the states that were stable in r²SCAN or might become so, and the hybrid hasn't tested any other charge. The valence-band top is the perfect cell's highest level, moved by r²SCAN's step from its k-point to the true top, and the gap of 4.0 eV is HSE06's by our DFT code.", "As the Fermi level rises through the gap, the defect's charge goes from +1 to 0, then −1. (+1/0) lies 0.84 eV above the valence-band top and 3.19 eV below the conduction-band bottom. (0/−1) lies 1.87 eV above the valence-band top and 2.16 eV below the conduction-band bottom.", "Counting from the valence-band top, the study from r²SCAN's energies, in the same gap, has (+1/0) at 1.04 eV; (0/−1) at 1.93 eV.", "At a charge of −1, it has 1 V at 1.70 Å and 2 Zn at 1.92 to 1.98 Å, where O had 1 V at 1.72 Å and 2 Zn at 1.98 to 2.09 Å. At a charge of 0, with one unpaired electron and 67% of the atoms' spin on one N, it has 1 V at 1.79 Å and 2 Zn at 1.94 to 2.04 Å, where O had 1 V at 1.72 Å and 2 Zn at 1.98 to 2.09 Å. At a charge of +1, with two unpaired electrons and 57% of the atoms' spin on one N, it has 1 V at 1.89 Å and 2 Zn at 2.00 to 2.12 Å, where O had 1 V at 1.72 Å and 2 Zn at 1.98 to 2.09 Å.", "At a charge of 0, HSE06 leaves a force of 1.3 eV/Å, net of any in the perfect cell, on an atom, so that state might gain up to some tenths of an eV by relaxing."]}, "run_times": {"this_property": ["Our DFT code, r²SCAN single point (22 atoms, 30 k-points): 11 s on 4 vCPUs (AMD EPYC).", "Our DFT code, HSE06 single point with band energies (22 atoms, 30 k-points, bands at 2 k-points): 1.9 min on 16 vCPUs (AMD EPYC).", "Our DFT code, r²SCAN single point with band energies (22 atoms, 75 k-points, bands at 4 k-points): 13 s on 4 vCPUs (AMD EPYC).", "Our DFT code, r²SCAN DFPT Γ-point phonons, permittivity and Born charges with their ground state (22 atoms, 48 k-points, further k-points of its own for the field's response): 45 s on 16 vCPUs (AMD EPYC).", "pydefect, finite-size charge corrections, 17 runs: 2 to 4 s each on 4 vCPUs, summing to 44 s.", "Its runs, timed or not, include those on the perfect crystal, and the semilocal search for the defect's structures."]}}